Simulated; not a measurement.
{"formula": "C6H4Ag2N4", "space_group": "P2_1/c", "property": "orbital make-up of the electronic states", "method": {"name": "r²SCAN+rVV10, with Löwdin's projections of the states", "program": "our DFT code", "known_error": "In our tests on 61 crystals, our DFT code and VASP agreed within 0.05 eV on a centre and 1 point on a share nine times in ten, but another choice of orbitals often changes a share by 10 to 60% of itself, and typically moves a centre by 0.1 eV, or by 0.3 for an early metal's d and 0.7 for a metal's p."}, "notes": ["Our DFT code projects the states on free atoms' orbitals, made orthogonal by Löwdin's method, and our own script averages over energy, so counts and shares are approximate.", "A shell's centre is the mean energy of the middle 80% of its filled states, over all its element's atoms, and its marks are the means around their 10% and 90% points. Its count includes its share of the bonds, so a formally empty shell has one too.", "Energies are from the valence-band top, and states are counted down to −12 eV. A shell may have gaps between its marks, so its centre is a mean and needn't be a level. Weight in a distant band can pull a mark far out, and the centre too.", "The shares of the highest filled and the lowest empty state are means over any states that are degenerate with them. Those within 0.3 eV can differ, since a flatter band nearby can outweigh that state.", "The remaining notes are on the crystal's structure and ground state.", "The gap in r²SCAN+rVV10 is typically 20 to 30% too narrow, by our tests."], "caution": "Some of these results are doubtful; see the notes after them.", "values": {"filled_shells": {"Ag 4d": {"electrons_per_atom": 9.7, "centre_eV": -3.3, "lower_mark_eV": -4.8, "upper_mark_eV": -1.9}, "C 2p": {"electrons_per_atom": 2.8, "centre_eV": -5.36, "lower_mark_eV": -10.0, "upper_mark_eV": -1.0}, "N 2p": {"electrons_per_atom": 3.4, "centre_eV": -5.02, "lower_mark_eV": -9.8, "upper_mark_eV": -1.1}, "H 1s": {"electrons_per_atom": 0.7, "centre_eV": -7.17, "lower_mark_eV": -10.1, "upper_mark_eV": -4.6}}, "shares_within_0.3_eV_of_the_valence_band_top_percent": {"C 2p": 56, "N 2p": 28, "Ag 4d": 11, "the rest": 5}, "shares_within_0.3_eV_of_the_conduction_band_bottom_percent": {"N 2p": 13, "C 2p": 11, "Ag 4d": 4, "the rest": 71}, "shares_of_the_highest_filled_state_percent": {"C 2p": 66, "N 2p": 27, "Ag 4d": 5, "the rest": 1}, "shares_of_the_lowest_empty_state_percent": {"N 2p": 15, "C 2p": 12, "Ag 4d": 3, "the rest": 70}}, "structure": {"cell": {"a": 9.219, "b": 5.919, "c": 6.381, "beta": 95.72}, "sites": [["Ag", "4e", 0.0027, 0.1963, 0.1777], ["C", "4e", 0.3305, 0.6938, 0.9821], ["C", "4e", 0.3353, 0.15, 0.3497], ["C", "4e", 0.424, 0.5106, 0.9605], ["N", "4e", 0.197, 0.6445, 0.8921], ["N", "4e", 0.2001, 0.0671, 0.3085], ["H", "4e", 0.3526, 0.6448, 0.5572], ["H", "4e", 0.3611, 0.1823, 0.7984]], "relaxed_in": "r²SCAN+rVV10", "starting_structure": "a measured one from the Crystallography Open Database"}, "ground_state": {"method": "r²SCAN+rVV10", "program": "our DFT code", "energy_above_hull_meV_per_atom": 310, "magnetic_order": "none"}, "notes_on_the_results": {"notes": ["What a shell has below the lowest energy that is counted, as in the 2s bands of N, O and F, is left out, so its count can be short. That limit may run through a band here, so the marks and centres of H 1s may depend on it.", "The rest of the states lies in shells that aren't named, such as most elements' outer s, or in no orbital, as between the atoms. At the conduction-band bottom it is so large that the named shells are a poor description. Most metals' empty p shells aren't projected on, so their neighbours' counts and shares take in part of that weight.", "The remaining notes are on the crystal's structure and ground state.", "Its volume ends 6% smaller than in the measured structure from which it began. The calculation leaves out thermal and zero-point expansion."]}, "run_times": {"this_property": ["Our DFT code, r²SCAN+rVV10 single point with density of states (32 atoms, 60 k-points, 540-point k-mesh for the density of states): 49 s on 16 vCPUs (AMD EPYC)."]}}